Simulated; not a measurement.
{"formula": "Sr2O(CN2)", "space_group": "R-3m", "property": "point defect", "of": {"defect": "Sr vacancy"}, "method": {"name": "HSE06 supercell at one k-point, with the atoms held where r²SCAN left them after a search in PBEsol, and corrected for its size", "program": "VASP 6.6.1, with our DFT code for the band gap and the permittivities, and pydefect 0.10.1 for the correction", "known_error": "This sort of defect wasn't checked systematically, but donors' levels deeper than 0.1 eV were 0.3 eV from measured ones on average, and anion vacancies' 0.5 eV; it binds localised holes less deeply than our study in r²SCAN, by up to 2 eV in the widest gaps."}, "notes": ["Charges from +4 to −2 were calculated, in a supercell of 48 atoms whose images lie 9.9 Å apart. There, at one mean-value k-point, away from Γ, VASP relaxed 31 defect structures with PBEsol, and then, with r²SCAN, the best at each charge that the defect held. A relaxation stops, often at its first step in the second functional, once it is predicted to gain under 4 meV more in the first or 8 meV in the second, and that gain is counted. One that runs out of steps may have up to 50 meV left. The size correction (after Kumagai and Oba) uses a static permittivity of 10.6 to 11.8 by axis.", "At a charge of 0 or above, the vacancy's holes can bond the anions around it in many ways. So further starting structures brought those anions together, or moved one towards the empty site. The most promising new structures, if any, were also relaxed in r²SCAN, and count where it finds them clearly lower. A still lower one isn't ruled out.", "Only the nearest neighbours are listed, so longer bonds may be left out.", "The remaining notes are on the crystal's structure and ground state.", "The gap in r²SCAN is typically 20 to 30% too narrow, by our tests."], "caution": "Some of these results are doubtful; see the notes after them.", "values": {"host_band_gap_eV": 4.91, "stable_charges": null, "transition_levels": [{"charges": "+2/-1", "above_valence_band_eV": null, "below_conduction_band_eV": null}, {"charges": "-1/-2", "above_valence_band_eV": 0.96, "below_conduction_band_eV": 3.96}]}, "structure": {"cell": {"a": 3.806, "c": 24.217}, "sites": [["Sr", "6c", 0, 0, 0.2268], ["C", "3a", 0, 0, 0], ["O", "3b", 0, 0, 0.5], ["N", "6c", 0, 0, 0.0507]], "relaxed_in": "r²SCAN", "starting_structure": "a calculated one, made by putting other elements into a structure from the Materials Project or the Crystallography Open Database and relaxing it with the learned potential PET-OMat"}, "ground_state": {"method": "r²SCAN", "program": "our DFT code", "energy_above_hull_meV_per_atom": 27, "magnetic_order": "none"}, "notes_on_the_results": {"notes": ["VASP then ran HSE06 on five of the defect's structures and on the perfect cell, with the atoms held. Those are the states that were stable in r²SCAN or might become so, and the hybrid hasn't tested any other charge. The valence-band top is the perfect cell's highest level, moved by r²SCAN's step from its k-point to the true top, and the gap of 4.9 eV is HSE06's by our DFT code.", "As the Fermi level rises through the gap, the defect's charge seems to go from +2 to −1, then −2. (+2/−1) isn't settled: at a charge of 0, a further hole may well be held like the one before it, but this method can't show by how much. Whatever that state's energy, the charges +1 and −1 cross 0.56 eV above the valence-band top and 4.36 eV below the conduction-band bottom, so the acceptor level is at least that deep. The charge of +2 may not be stable at all, since the state at a charge of 0 may lie lower. (−1/−2) lies 0.96 eV above the valence-band top and 3.96 eV below the conduction-band bottom.", "Counting from the valence-band top, the study from r²SCAN's energies, in the same gap, has (+2/−1) unsettled at 0.32 eV; (−1/−2) at 1.68 eV. That study's energy at a charge of −1 isn't plain r²SCAN's, whose self-interaction tends to spread a carrier. The trapped hole's energy is taken from its orbital, as calculated in the same structure without that carrier. Not all of that study's levels are settled.", "At a charge of −2, its 3 nearest N (at first 2.58 Å away) move about 0.25 Å outwards, and its 3 nearest O (at first 2.64 Å away) move about 0.25 Å outwards. At a charge of −1, with one unpaired electron and 69% of the atoms' spin on two N, its 3 nearest N (at first 2.58 Å away) move about 0.2 Å outwards, and its 3 nearest O (at first 2.64 Å away) move about 0.3 Å outwards. At a charge of +2, one N atom nearby moves 2.7 Å, into the empty site, and then has 2 O at 1.29 Å.", "At a charge of +2, HSE06 leaves a force of 1.6 eV/Å, net of any in the perfect cell, on an atom, so that state might gain up to some tenths of an eV by relaxing. With self-interaction taken out, the study in r²SCAN traps a hole 1.68 eV from the valence-band top, at a charge of −1. Methods can differ by half an eV or more on such a carrier, even on one structure.", "These further numbers aren't settled. By HSE06's own states, at +3, +2, +1, −1 and −2, (+2/−1) lies 0.73 eV above the valence-band top.", "HSE06 often makes so wide a gap too narrow, by a few tenths of an eV or, in the widest, by over 2 eV, so levels may lie further from one edge or both than is given, and one just inside the true gap may be missed."]}, "run_times": {"this_property": ["Our DFT code, r²SCAN single point (6 atoms, 100 k-points): 4 s on 4 vCPUs (AMD EPYC).", "Our DFT code, HSE06 single point with band energies (6 atoms, 50 k-points, bands at 2 k-points): 16 s on 16 vCPUs (AMD EPYC).", "Our DFT code, r²SCAN single point with band energies (6 atoms, 256 k-points, bands at 4 k-points): 6 s on 4 vCPUs (AMD EPYC).", "Our DFT code, r²SCAN DFPT Γ-point phonons, permittivity and Born charges with their ground state (6 atoms, 100 k-points, further k-points of its own for the field's response): 22 s on 4 vCPUs (AMD EPYC).", "pydefect, finite-size charge corrections, 45 runs: 2 to 4 s each on 4 vCPUs, summing to 1.8 min.", "Its runs, timed or not, include those on the perfect crystal, and the semilocal search for the defect's structures."]}}